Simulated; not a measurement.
{"formula": "MnVO4", "space_group": "Imma", "property": "band gap", "method": {"name": "HSE06, without phonons or spin–orbit coupling", "program": "dft", "known_error": "In our tests on 44 magnetic insulators of 3d metals, HSE06 missed the measured gap, mostly an edge of absorption, by 0.7 eV on average, and was usually too wide."}, "notes": ["Whether the gap is direct is judged in the zone of the magnetic cell, which is twice as large as the crystal's primitive cell and folds its bands.", "Excitations within a partly filled d shell can absorb light far below this gap.", "The remaining notes are on the crystal's structure and ground state.", "r²SCAN+U can choose the wrong magnetic order, or give one to a crystal that really has none."], "values": {"band_gap_eV": 2.82, "gap_type": "indirect", "least_direct_gap_eV": 3.02, "sizes_of_the_largest_moments_within_atomic_spheres_μB": {"Mn": 3.29}}, "structure": {"cell": {"a": 5.784, "b": 6.201, "c": 7.059}, "sites": [["Mn", "4c", 0.25, 0.25, 0.25], ["V", "4e", 0, 0.25, 0.7086], ["O", "8h", 0, 0.0487, 0.2395], ["O", "8i", 0.2338, 0.25, 0.5681]], "relaxed_in": "r²SCAN+U (U = 1.7 eV on Mn and 1 eV on V)", "starting_structure": "a calculated one from the Materials Project"}, "ground_state": {"method": "r²SCAN+U", "program": "dft", "energy_above_hull_meV_per_atom": 5, "band_gap_eV": 1.58, "magnetic_order": "antiferromagnetic"}, "run_times": {"this_property": ["HSE06 single point with band energies (24 atoms, 30 k-points, bands at 6 k-points, spin-polarised): 67 s on 16 vCPUs (Intel Xeon)."]}}